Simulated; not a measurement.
{"formula": "BaMn2V2O8", "space_group": "I4_1/acd", "property": "altermagnetism and spin splitting", "method": {"name": "r²SCAN+U (U = 1.7 eV on Mn and 1 eV on V)", "program": "dft", "known_error": "Its classing of a given order agreed with a second analysis for all 137 antiferromagnets in our tests, so it is as sure as the calculated order and structure."}, "notes": ["The remaining notes are on the crystal's structure and ground state.", "In our tests on oxides of divalent Mn or Ni, the gap in r²SCAN with a U was mostly too narrow, by up to 1.8 eV.", "r²SCAN+U can choose the wrong magnetic order, or give one to a crystal that really has none."], "values": {"is_altermagnet": false, "largest_spin_moment_within_a_sphere_μB": 4.15, "best_other_order_less_best_altermagnet_meV_per_magnetic_atom": -1.7}, "structure": {"origin_choice": 2, "cell": {"a": 12.613, "c": 8.651}, "sites": [["Ba", "8a", 0, 0.25, 0.375], ["Mn", "16f", 0.1688, 0.4188, 0.125], ["V", "16e", 0.0788, 0, 0.25], ["O", "32g", 0.0015, 0.0879, 0.657], ["O", "32g", 0.1554, 0.0722, 0.3796]], "relaxed_in": "r²SCAN+U (U = 1.7 eV on Mn and 1 eV on V)", "starting_structure": "a measured one from the Crystallography Open Database"}, "ground_state": {"method": "r²SCAN+U", "program": "dft", "energy_above_hull_meV_per_atom": 0, "magnetic_order": "antiferromagnetic"}, "notes_on_the_results": {"notes": ["In the calculated order, spins are opposed in all of the Mn–Mn pairs at 2.98 Å. The real crystal's pattern can be another.", "It isn't an altermagnet, since an inversion takes one spin's atoms to the other's, which makes the two spins' bands the same at every k-point. Of the orders that were searched, the best altermagnet lies 1.7 meV per Mn higher. That compares the best order of each sort on the structure and k-points of the search's rougher runs, and so leaves out what each gains by relaxing."]}}